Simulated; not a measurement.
{"formula": "Li2PbGeSe4", "space_group": "Cm", "property": "orbital make-up of the electronic states", "method": {"name": "r²SCAN, with Löwdin's projections of the states", "program": "our DFT code", "known_error": "In our tests on 61 crystals, our DFT code and VASP agreed within 0.05 eV on a centre and 1 point on a share nine times in ten, but another choice of orbitals often changes a share by 10 to 60% of itself, and typically moves a centre by 0.1 eV, or by 0.3 for an early metal's d and 0.7 for a metal's p."}, "notes": ["Our DFT code projects the states on free atoms' orbitals, made orthogonal by Löwdin's method, and our own script averages over energy, so counts and shares are approximate.", "A shell's centre is the mean energy of the middle 80% of its filled states, over all its element's atoms, and its marks are the means around their 10% and 90% points. Its count includes its share of the bonds, so a formally empty shell has one too.", "Energies are from the valence-band top, and states are counted down to −17 eV. A shell may have gaps between its marks, so its centre is a mean and needn't be a level. Weight in a distant band can pull a mark far out, and the centre too.", "The shares of the highest filled and the lowest empty state are means over any states that are degenerate with them. Those within 0.3 eV can differ, since a flatter band nearby can outweigh that state.", "The rest of the states lies in shells that aren't named, such as most elements' outer s, or in no orbital, as between the atoms. Most metals' empty p shells aren't projected on, so their neighbours' counts and shares take in part of that weight.", "These states are calculated without spin–orbit coupling, which would split Pb 6p and Se 4p.", "The remaining notes are on the crystal's structure and ground state.", "Without spin–orbit coupling, the gap in r²SCAN of a compound of Pb, Bi or Po can be far wider than the real one, as it is in PbTe and Bi₂Te₃.", "With spin–orbit coupling a gap in r²SCAN is usually too narrow, so it needn't be nearer the real one than the gap without."], "structure": {"cell": {"a": 8.241, "b": 9.706, "c": 6.35, "beta": 129.83}, "sites": [["Li", "4b", 0, 0.2494, 0], ["Pb", "2a", 0.0315, 0, 0.5395], ["Ge", "2a", 0.4948, 0, 0.4884], ["Se", "2a", 0.1362, 0, 0.0839], ["Se", "2a", 0.5135, 0, 0.8754], ["Se", "4b", 0.1625, 0.3003, 0.5002]], "relaxed_in": "r²SCAN", "starting_structure": "a calculated one from the Open Quantum Materials Database"}, "values": {"filled_shells": {"Pb 6s": {"electrons_per_atom": 1.9, "centre_eV": -7.28, "lower_mark_eV": -8.4, "upper_mark_eV": -2.5}, "Pb 6p": {"electrons_per_atom": 1.5, "centre_eV": null, "lower_mark_eV": null, "upper_mark_eV": -1.0}, "Ge 4s": {"electrons_per_atom": 1.3, "centre_eV": -9.31, "lower_mark_eV": -13.6, "upper_mark_eV": -6.6}, "Ge 4p": {"electrons_per_atom": 2.3, "centre_eV": null, "lower_mark_eV": null, "upper_mark_eV": -2.1}, "Se 4p": {"electrons_per_atom": 4.7, "centre_eV": -1.9, "lower_mark_eV": -4.6, "upper_mark_eV": -0.5}}, "shares_within_0.3_eV_of_the_valence_band_top_percent": {"Se 4p": 93, "Pb 6s": 4, "Pb 6p": 1, "the rest": 2}, "shares_within_0.3_eV_of_the_conduction_band_bottom_percent": {"Pb 6p": 36, "Se 4p": 31, "Ge 4s": 16, "Ge 4p": 3, "the rest": 13}, "shares_of_the_highest_filled_state_percent": {"Se 4p": 99, "the rest": 1}, "shares_of_the_lowest_empty_state_percent": {"Pb 6p": 44, "Se 4p": 24, "Ge 4s": 14, "Ge 4p": 4, "the rest": 14}}, "ground_state": {"method": "r²SCAN", "program": "our DFT code", "energy_above_hull_meV_per_atom": 0, "magnetic_order": "none"}, "notes_on_the_results": {"notes": ["Part of Pb 6p lies far down, among the s bands, which pull its lower mark down to −10.2 eV, and can pull its centre too, which comes out at −2.93 eV, so neither is given as a value.", "Part of Ge 4p lies far down, among the s bands, which pull its lower mark down to −12.4 eV, and can pull its centre too, which comes out at −5.35 eV, so neither is given as a value."]}, "run_times": {"this_property": ["Our DFT code, r²SCAN single point with density of states (8 atoms, 5×5×5 k-mesh, 1,452-point k-mesh for the density of states): 39 s on 16 vCPUs (AMD EPYC)."]}}